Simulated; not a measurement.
{"formula": "C11H10BrNO2", "space_group": "P2_1", "property": "refractive index and optical absorption", "method": {"name": "r²SCAN+rVV10 by independent particles, moved to HSE06's gap, without excitons, local fields, phonons or spin–orbit coupling", "program": "dft", "known_error": "In our tests on three crystals of molecules or rare-gas atoms the refractive index was 6 to 9% too high, partly because their relaxed cells are denser than the measured ones."}, "notes": ["Local fields, which are strong in a molecule or a molecular ion, would lower the index most along its bonds, and can halve the birefringence, though they hardly changed a carbonate's.", "The onsets rest on HSE06's gap, which is too narrow in such crystals, and leave out excitons, which lower a real edge and so take back much of that error, or reverse it. In our two tests, that gap lay 0.3 and 0.4 eV above the measured edge of absorption.", "Coordinates of k are in the reciprocal axes of the conventional cell.", "The remaining notes are on the crystal's structure and ground state.", "In a crystal of molecules, the gap in r²SCAN+rVV10 was typically 35 to 45% narrower than by G₀W₀ in our tests."], "caution": "The crystal's structure or ground state is in some doubt; see the notes after the results.", "values": {"refractive_index_at_long_wavelengths": 1.8, "electronic_permittivity": 3.23, "refractive_index_at_589_nm": 1.85, "refractive_index_at_589_nm_by_polarisation": {"at 43° from a": 1.62, "along b": 1.92, "at 43° from c": 1.98}, "birefringence_at_long_wavelengths": 0.319, "birefringence_at_589_nm": 0.358, "abbe_number": 21, "onset_of_direct_absorption_at_1_per_μm_eV": 4.0, "onset_above_band_gap_eV": 0.09, "onset_of_direct_absorption_at_10_per_μm_eV": 4.22, "direct_absorption_at_589_nm_per_μm": 0, "efficiency_of_an_ideal_solar_cell_0.5_μm_thick_by_direct_absorption_percent": 0.0}, "structure": {"cell": {"a": 4.479, "b": 7.444, "c": 14.768, "beta": 89.85}, "sites": [["C", "2a", 0.0447, 0, 0.1969], ["C", "2a", 0.0721, 0.2719, 0.1138], ["C", "2a", 0.1076, 0.8585, 0.2644], ["C", "2a", 0.0847, 0.05, 0.7049], ["C", "2a", 0.1445, 0.7074, 0.9455], ["C", "2a", 0.139, 0.9074, 0.551], ["C", "2a", 0.1713, 0.1675, 0.1862], ["C", "2a", 0.1763, 0.4365, 0.861], ["C", "2a", 0.2028, 0.0697, 0.6086], ["C", "2a", 0.2745, 0.5385, 0.9332], ["C", "2a", 0.2652, 0.2545, 0.8297], ["H", "2a", 0.0967, 0.3714, 0.449], ["H", "2a", 0.1459, 0.5011, 0.2963], ["H", "2a", 0.0892, 0.1829, 0.5762], ["H", "2a", 0.1664, 0.4045, 0.1037], ["H", "2a", 0.2146, 0.7884, 1.0024], ["H", "2a", 0.2208, 0.9224, 0.4821], ["H", "2a", 0.2177, 0.9546, 0.7437], ["H", "2a", 0.3425, 0.2148, 0.2322], ["H", "2a", 0.4403, 0.1022, 0.609], ["H", "2a", 0.4463, 0.492, 0.979], ["O", "2a", 0.2932, 0.8563, 0.3242], ["O", "2a", 0.4525, 0.1537, 0.8609], ["N", "2a", 0.0873, 0.2176, 0.7546], ["Br", "2a", 0.3427, 0.6897, 0.5975]], "relaxed_in": "r²SCAN+rVV10", "starting_structure": "a measured one from the Crystallography Open Database"}, "ground_state": {"method": "r²SCAN+rVV10", "program": "dft", "energy_above_hull_meV_per_atom": 220, "magnetic_order": "none"}, "notes_on_the_results": {"notes": ["Every transition is moved up by 0.84 eV, which makes the least direct gap 4.00 eV, as in HSE06. The band gap in HSE06 is 3.91 eV, and without phonons nothing is absorbed between the two.", "The transition across r²SCAN+rVV10's least direct gap, at a point near k = (0, 0.39, 0), is weak: its Kane energy 2|p|²/m is 0.21 eV, as a mean over polarisations. The first transition at that point whose mean Kane energy is 1 eV or more lies 1.09 eV higher.", "Some polarisation reaches 1 per μm at 4.00 eV, and at 4.14 eV all of them do, a spread of 0.14 eV. The first polarisation lies at 29° from a and the last at 36° from c, 83° apart.", "Up to 11 eV, the mean ε₂, smoothed by 0.1 eV, has 5 peaks, of which the lowest in energy and the most prominent are 1.8 at 4.4 eV, 6.2 at 5.2 eV, 2.8 at 8.7 eV and 1.9 at 9.9 eV.", "The remaining notes are on the crystal's structure and ground state.", "Its volume ends 8% smaller and its cell's a ends 7% shorter than in the measured structure from which it began. The calculation leaves out thermal and zero-point expansion."]}, "run_times": {"this_property": ["HSE06 single point with band energies (50 atoms, 18 k-points, bands at 10 k-points): 53 s on 16 vCPUs (AMD EPYC).", "r²SCAN+rVV10 single point with independent-particle optics (50 atoms, 32 k-points, 198 bands, k·p interpolation between the k-points): 42 s on 16 vCPUs (AMD EPYC).", "r²SCAN+rVV10 single point with independent-particle optics (50 atoms, 32 k-points, 1 k-point for the optics, 70 empty bands): 37 s on 16 vCPUs (AMD EPYC).", "Together these used 35 vCPU-minutes."]}}